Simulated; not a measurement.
{"formula": "GdOs3O9", "space_group": "P2_1/m", "property": "relaxed structure and formation energy", "method": {"name": "r²SCAN", "program": "dft", "known_error": "On oxides and halides in our tests, it missed measured formation enthalpies by 0.07 eV per atom and volumes by 1% on average. Its competing phases and elements may have used any of our builds. Put on one zero, their energies agreed within 0.13 meV per atom in nine of ten, but about one magnetic run in fifty ended in another state."}, "notes": ["A learned potential took the relaxation's first steps, and DFT finished it. No distortion of lower symmetry was looked for, except any that an order of spins or orbitals brings, so the crystal may be unstable against one.", "The values with spin–orbit coupling rest on a further run, with no atom moved and the spins started along c. All the others leave it out.", "The hull is built from a list of measured and predicted phases of these elements, in the same method. Most of those were relaxed by a learned potential and then loosely by DFT, which in a few left the potential's cell as it was.", "In our tests the cohesive energies of 22 transition metals missed by 0.4 eV per atom on average, and a compound carries its elements' errors in proportion.", "A label such as Os1 counts that element's sites, in the structure's order.", "The formation energy is relative to ferromagnetic hcp Gd, hcp Os and O₂ molecules.", "Our list of phases has no other structure of this formula, so none was compared.", "Its two gaps alone don't show whether spin–orbit coupling has inverted the bands.", "With spin–orbit coupling a gap in r²SCAN is usually too narrow, unless the bands are inverted, so it needn't be nearer the real one than the gap without.", "The magnetic orders were compared without spin–orbit coupling, which is strong on Os, and can change which is lowest.", "r²SCAN can choose the wrong magnetic order, or give one to a crystal that really has none."], "caution": "Some of these results are doubtful; see the notes after them.", "values": {"formation_energy_eV_per_atom": -1.641, "energy_above_hull_meV_per_atom": 0, "cohesive_energy_eV_per_atom": 5.79, "band_gap_eV": 0.31, "gap_is_direct": false, "least_direct_gap_eV": 0.35, "density_g_per_cm3": 9.32, "volume_Å3_per_atom": 11.95, "magnetic_order": "antiferromagnetic", "kind_of_order_is_decided_in_this_method": false, "net_moment_μB_per_formula_unit": 0.0, "formation_energy_with_spin_orbit_eV_per_atom": -1.647, "band_gap_with_spin_orbit_eV": 0.17, "dimensions_of_bonding": 3, "is_polar": false, "nearest_neighbours_Å": {"Os–O": 1.84, "Gd–O": 2.33}, "neighbours": {"Gd": "8 O at 2.33 to 2.46 Å [1 more O at 3.29 Å]", "Os1": "6 O (2 at 1.89, 2 at 1.91 and 2 at 1.98 Å) [OsO₆ octahedron]", "Os2": "6 O at 1.84 to 2.05 Å [OsO₆ octahedron, uneven bonds, angles 79 to 103°]", "O1 and O6": "2 Os at 1.84 to 1.91 Å (150° apart)", "O2, O3 and O4": "2 Os at 1.92 to 1.98 Å (135 to 145° apart) and 1 Gd at 2.33 to 2.40 Å", "O5": "2 Os at 2.04 and 2.05 Å (101° apart) and 2 Gd at 2.36 and 2.46 Å"}, "shortest_distances_of_other_pairs_Å": {"Os–Os": 3.16, "Gd–Os": 3.31, "Gd–Gd": 3.88}, "lowest_mixture_of_other_formulas": [{"formula": "Os2O5", "space_group": "C2/c", "share_of_atoms": 0.538, "formation_energy_eV_per_atom": -1.088, "structure_is_from": "OQMD"}, {"formula": "GdOsO4", "space_group": "Pna2_1", "share_of_atoms": 0.462, "formation_energy_eV_per_atom": -2.278, "structure_is_by_analogy": true}], "energy_above_that_mixture_meV_per_atom": -4}, "structure": {"cell": {"a": 5.257, "b": 7.361, "c": 8.052, "beta": 94.27}, "sites": [["Gd", "2e", 0.0322, 0.25, 0.4285], ["Os", "2a", 0, 0, 0], ["Os", "4f", 0.466, 0.0044, 0.6931], ["O", "2e", 0.0917, 0.25, 0.9883], ["O", "2e", 0.3422, 0.25, 0.6633], ["O", "2e", 0.4208, 0.25, 0.3079], ["O", "4f", 0.1555, 0.5598, 0.79], ["O", "4f", 0.2592, 0.5404, 0.4704], ["O", "4f", 0.3105, 0.55, 0.1242]], "relaxed_in": "r²SCAN", "before_relaxation": {"source": "a guess, made by putting other elements into another crystal's structure, and relaxing or resizing it with learned potentials", "space_group": "P2_1/m", "cell": {"a": 5.26, "b": 7.365, "c": 8.093, "beta": 94.55}, "sites": [["Gd", "2e", 0.0336, 0.25, 0.4306], ["Os", "2a", 0, 0, 0], ["Os", "4f", 0.4648, 0.0034, 0.6939], ["O", "2e", 0.0856, 0.25, 0.9875], ["O", "2e", 0.3383, 0.25, 0.6662], ["O", "2e", 0.4164, 0.25, 0.3059], ["O", "4f", 0.15, 0.5607, 0.7871], ["O", "4f", 0.2628, 0.5413, 0.4703], ["O", "4f", 0.3131, 0.5482, 0.1208]]}}, "notes_on_the_results": {"notes": ["Through its 8 O, Gd shares edges with 2 Gd and 6 Os, and corners with 4 Os. Through its 6 O, Os1 shares corners with 2 Gd and 6 Os (Os–O–Os 135 to 150°). Through its 6 O, Os2 shares edges with 3 Gd and 1 Os, and corners with 1 Gd and 4 Os (Os–O–Os 135 to 150°).", "The relaxed crystal is itself among the listed phases, one built by analogy with a form of BaOs₃O₉.", "The magnetic order is undecided, since the lowest states are too close to rank with confidence.", "The band gap is indirect, from a point near k = (0.38, 0.22, −0.4) to a point near k = (0.21, 0.04, −0.22). The least direct gap lies at a point near k = (0.24, 0.07, −0.26). Here k is in the reciprocal axes of the conventional cell.", "Without a U, the gap in r²SCAN of a compound with moments on an open d shell can be several times too narrow."]}, "run_times": {"relaxation_and_ground_state": ["The learned potential PET-OMat, first guess at the structure, which DFT may not use (26 atoms): 9 s on 4 vCPUs (Intel Xeon).", "r²SCAN single point, 9 runs (spin-polarised): from 99 s (26 atoms, 90 k-points, light settings) to 6.9 min (26 atoms, 36 k-points) on 16 vCPUs (Intel Xeon), summing to 38 min.", "r²SCAN relaxation, 8 runs (26 atoms, spin-polarised): from 90 s (126 k-points, 7 steps) to 4.8 min (126 k-points, 8 steps) on 16 vCPUs (Intel Xeon), summing to 24 min.", "r²SCAN single point, 57 runs (spin-polarised): from 18 s to 5.3 min (both of those: 26 atoms, 90 k-points, light settings) on 16 vCPUs, summing to 58 min.", "r²SCAN single point with band energies, 4 runs (26 atoms, spin-polarised): from 44 s (40 k-points, bands at 23 k-points) to 6.3 min (126 k-points, bands at 227 k-points) on 16 vCPUs (Intel Xeon), summing to 12 min.", "r²SCAN+SOC single point with band energies, 2 runs (26 atoms, 40 k-points): 63 s (bands at 23 k-points) and 98 s (with a search for the band edges over many further k-points) on 16 vCPUs (Intel Xeon).", "Together these used 36 vCPU-hours."]}}